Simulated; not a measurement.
{"formula": "PtAsP", "space_group": "P2_13", "property": "elastic stiffness", "method": {"name": "r²SCAN, from the stresses under strains of about 1% with the atoms relaxed, at 0 K", "program": "dft", "known_error": "In our tests of r²SCAN on semiconductors and insulators without moments, the bulk modulus was typically 6% from the measured one (167 crystals), and the shear modulus 4%, mostly too high (57)."}, "notes": ["The constants are the independent ones, in Voigt's notation.", "The first three moduli are a polycrystal's, as Hill's means of Reuss's and Voigt's bounds, and they give the sound speeds and the Debye temperature. The hydrostatic bulk modulus is a single crystal's, in the limit of zero pressure. The minimum conductivity is Cahill's estimate of what vibrations alone would carry in the same solid fully disordered, at high temperature, and isn't the crystal's.", "An elastically stable crystal can still have unstable vibrations.", "The values leave out spin–orbit coupling."], "structure": {"cell": {"a": 5.866}, "sites": [["Pt", "4a", 0.2591, 0.2591, 0.2591], ["As", "4a", 0.636, 0.636, 0.636], ["P", "4a", 0.8628, 0.8628, 0.8628]], "relaxed_in": "r²SCAN", "starting_structure": "a calculated one from the Materials Project"}, "values": {"bulk_modulus_GPa": 171, "shear_modulus_GPa": 115, "young_modulus_GPa": 282, "poisson_ratio": 0.23, "elastically_stable": true, "elastic_constants_GPa": {"C11": 380, "C12": 66.0, "C44": 93.2}, "density_g_per_cm3": 9.9, "hydrostatic_bulk_modulus_GPa": 171, "bulk_modulus_bounds_GPa": [171, 171], "shear_modulus_bounds_GPa": [111, 119], "universal_anisotropy_index": 0.34, "bulk_over_shear_modulus": 1.48, "young_moduli_along_x_y_z_GPa": [361, 361, 361], "linear_compressibilities_along_x_y_z_per_TPa": [1.95, 1.95, 1.95], "longitudinal_sound_speed_km_per_s": 5.72, "transverse_sound_speed_km_per_s": 3.41, "mean_sound_speed_km_per_s": 3.77, "debye_temperature_K": 438, "minimum_lattice_thermal_conductivity_W_per_m_K": 1.1}, "ground_state": {"method": "r²SCAN", "program": "dft", "energy_above_hull_meV_per_atom": 17, "magnetic_order": "none"}, "notes_on_the_results": {"notes": ["The remaining notes are on the crystal's structure and ground state.", "At its size, the gap in r²SCAN is typically 20 to 40% too narrow, by our tests, and can be under half the real one."]}, "run_times": {"this_property": ["r²SCAN relaxation in a fixed cell for the elastic constants, 2 runs (12 atoms, 250 k-points, 4 steps): 24 to 47 s each on 16 vCPUs."]}}